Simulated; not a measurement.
{"formula": "Li4FeRuO6", "space_group": "C2", "property": "electric field gradients and quadrupole couplings", "method": {"name": "r²SCAN+U (U = 2.5 eV on Fe)", "program": "dft", "known_error": "In our tests on 74 crystals, none a known magnet or with a U, 83 quadrupole couplings lay typically 10% from the measured ones, but small ones can be far off, and in four salts with nearly degenerate d orbitals Fe's Mössbauer splittings were mostly 1.6 to 3 times too large."}, "notes": ["The gradients are for atoms at rest. Vzz is the tensor's principal value of largest size. A coupling is the size of eQVzz/h, for the isotope's tabulated quadrupole moment Q (Stone, IAEA, INDC(NDS)-0833, 2021). A site's number counts its element's sites in the structure's order.", "The gradients are those of the magnetic state, whose order, uneven filling of the orbitals or slight distortion can give a site a gradient or an asymmetry that the structure's symmetry forbids. Where it makes a site's atoms differ, the largest is given. An NQR line leaves out the hyperfine field of that order, which would split it.", "The remaining notes are on the crystal's structure and ground state.", "r²SCAN+U can choose the wrong magnetic order, or give one to a crystal that really has none."], "caution": "The crystal's structure or ground state is in some doubt; see the notes after the results.", "values": {"sites": {"Li1": {"Vzz_1e21_V_per_m2": 0.105, "asymmetry": 0.28, "Vzz_axis": "towards a neighbouring O", "isotope": "7Li", "quadrupole_coupling_size_MHz": 0.102, "highest_NQR_line_MHz": 0.052}, "Li2": {"Vzz_1e21_V_per_m2": 0.031, "asymmetry": 0.55, "Vzz_axis": "at 53° to its shortest bond (to O)", "isotope": "7Li", "quadrupole_coupling_size_MHz": 0.03, "highest_NQR_line_MHz": 0.016}, "Li3": {"Vzz_1e21_V_per_m2": -0.098, "asymmetry": 0.24, "Vzz_axis": "at 13° to its shortest bond (to O)", "isotope": "7Li", "quadrupole_coupling_size_MHz": 0.094, "highest_NQR_line_MHz": 0.048}, "Li4": {"Vzz_1e21_V_per_m2": -0.025, "asymmetry": 0.64, "Vzz_axis": "at 53° to its shortest bond (to O)", "isotope": "7Li", "quadrupole_coupling_size_MHz": 0.024, "highest_NQR_line_MHz": 0.013}, "Fe": {"Vzz_1e21_V_per_m2": 1.18, "asymmetry": 0.3}, "Ru": {"Vzz_1e21_V_per_m2": -0.93, "asymmetry": 0.24, "isotope": "101Ru", "quadrupole_coupling_size_MHz": 10.4, "highest_NQR_line_MHz": 3.08}, "O1": {"Vzz_1e21_V_per_m2": 5.08, "asymmetry": 0.75, "isotope": "17O", "quadrupole_coupling_size_MHz": 3.15, "highest_NQR_line_MHz": 0.868}, "O2": {"Vzz_1e21_V_per_m2": 5.07, "asymmetry": 0.7, "isotope": "17O", "quadrupole_coupling_size_MHz": 3.14, "highest_NQR_line_MHz": 0.873}, "O3": {"Vzz_1e21_V_per_m2": 5.24, "asymmetry": 0.66, "isotope": "17O", "quadrupole_coupling_size_MHz": 3.24, "highest_NQR_line_MHz": 0.907}}}, "structure": {"cell": {"a": 5.096, "b": 8.797, "c": 5.078, "beta": 109.84}, "sites": [["Li", "2a", 0, 0, 0], ["Li", "2a", 0, 0.3205, 0], ["Li", "2a", 0, 0.6563, 0], ["Li", "2b", 0, 0.1594, 0.5], ["Fe", "2b", 0, 0.8263, 0.5], ["Ru", "2b", 0, 0.4923, 0.5], ["O", "4c", 0.2267, 0.6558, 0.7347], ["O", "4c", 0.2406, 0.4863, 0.2707], ["O", "4c", 0.2468, 0.3377, 0.7319]], "relaxed_in": "r²SCAN+U (U = 2.5 eV on Fe)", "starting_structure": "a calculated one from the Open Quantum Materials Database"}, "ground_state": {"method": "r²SCAN+U", "program": "dft", "energy_above_hull_meV_per_atom": 1, "magnetic_order": "antiferromagnetic"}, "notes_on_the_results": {"notes": ["The remaining notes are on the crystal's structure and ground state.", "The crystal has moments on Ru, which has no U, and in our tests on such compounds the gap in r²SCAN+U was typically a third of HSE06's.", "The ground state leaves out spin–orbit coupling, which is strong on Ru, and can change or remove the moments, and with them the order and any gap."]}, "run_times": {"this_property": ["r²SCAN+U single point with electric field gradients (24 atoms, 225 k-points, spin-polarised): 52 s on 16 vCPUs (Intel Xeon)."]}}